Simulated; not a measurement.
{"formula": "CaFeCmO4", "space_group": "Cmc2_1", "property": "orbital make-up of the electronic states", "method": {"name": "r²SCAN+U (U = 2.5 eV on Fe), with Löwdin's projections of the states", "program": "our DFT code", "known_error": "In our tests on eleven compounds of Cr to Ni, VASP's U, which acts on other orbitals than our DFT code's, gave the d states 1 to 9 points more of the valence edge, in one made the lowest empty state another band's, and moved the d states' centre up by up to 0.4 eV and the anion's p down by up to 0.6 in the five where those were compared, while another choice of orbitals often changes a share by 10 to 60% of itself."}, "notes": ["Our DFT code projects the states on free atoms' orbitals, made orthogonal by Löwdin's method, and our own script averages over energy, so counts and shares are approximate.", "A shell's centre is the mean energy of the middle 80% of its filled states, over all its element's atoms, and its marks are the means around their 10% and 90% points. Its count includes its share of the bonds, so a formally empty shell has one too.", "What a shell has below the lowest energy that is counted, as in the 2s bands of N, O and F, is left out, so its count can be short.", "Energies are from the valence-band top, and states are counted down to −12 eV. A shell may have gaps between its marks, so its centre is a mean and needn't be a level. Weight in a distant band can pull a mark far out, and the centre too.", "The U lowers the filled states of the shell that it acts on and raises the empty ones, so these figures depend on its size.", "In reality the 5f states of Cm are much changed by spin–orbit coupling and by correlation, which are left out, so their figures are only a rough guide.", "The shares of the highest filled and the lowest empty state are means over any states that are degenerate with them. Those within 0.3 eV can differ, since a flatter band nearby can outweigh that state.", "The rest of the states lies in shells that aren't named, such as most elements' outer s, or in no orbital, as between the atoms. Most metals' empty p shells aren't projected on, so their neighbours' counts and shares take in part of that weight.", "The empty d shell of Ca is projected on for the shares, and not for the counts.", "The d shells of Ca and Cm are wide enough to take in part of the neighbours' states, so their weight in the filled states can be too high.", "The remaining notes are on the crystal's structure and ground state.", "Nearly all the compounds of Cm from which the hull is built are copies of like elements' compounds, so a missing competing phase is likelier than usual.", "In our tests on oxides, the gap in r²SCAN with a U missed measured ones by 0.5 eV on average, and was about as often too wide as too narrow.", "r²SCAN+U can choose the wrong magnetic order, or give one to a crystal that really has none."], "structure": {"cell": {"a": 5.375, "b": 11.9, "c": 5.584}, "sites": [["Ca", "4a", 0, 0.1055, 0], ["Fe", "4a", 0, 0.2448, 0.4805], ["Cm", "4a", 0, 0.3911, 0.9648], ["O", "4a", 0, 0.0788, 0.4159], ["O", "4a", 0, 0.4258, 0.5554], ["O", "8b", 0.2494, 0.2288, 0.7336]], "relaxed_in": "r²SCAN+U (U = 2.5 eV on Fe)", "starting_structure": "a guess, made by putting other elements into another crystal's structure, with its cell estimated from like compounds, by learned potentials and a fit to DFT's volumes"}, "values": {"filled_shells": {"Fe 3d": {"electrons_per_atom": 5.7, "centre_eV": -5.66, "lower_mark_eV": -6.9, "upper_mark_eV": -1.6}, "Cm 6d": {"electrons_per_atom": 1.3, "centre_eV": -3.2, "lower_mark_eV": -5.1, "upper_mark_eV": -1.5}, "Cm 5f": {"electrons_per_atom": 7.1, "centre_eV": -1.37, "lower_mark_eV": -2.6, "upper_mark_eV": -0.7}, "O 2p": {"electrons_per_atom": 5.1, "centre_eV": -2.72, "lower_mark_eV": -5.2, "upper_mark_eV": -0.9}}, "shares_within_0.3_eV_of_the_valence_band_top_percent": {"O 2p": 72, "Fe 3d": 21, "Cm 5f": 4, "the rest": 3}, "shares_within_0.3_eV_of_the_conduction_band_bottom_percent": {"Fe 3d": 85, "O 2p": 8, "Cm 6d": 2, "Cm 5f": 2, "Ca 3d": 1, "the rest": 1}, "shares_of_the_highest_filled_state_percent": {"O 2p": 75, "Fe 3d": 20, "Cm 5f": 3, "the rest": 3}, "shares_of_the_lowest_empty_state_percent": {"Fe 3d": 81, "O 2p": 7, "Cm 6d": 6, "Ca 3d": 3, "Cm 5f": 2, "the rest": 1}}, "ground_state": {"method": "r²SCAN+U", "program": "our DFT code", "energy_above_hull_meV_per_atom": 51, "magnetic_order": "antiferromagnetic"}, "run_times": {"this_property": ["Our DFT code, r²SCAN+U single point with density of states, 2 runs (14 atoms, 5×5×5 k-mesh, 1,440-point k-mesh for the density of states, spin-polarised): 4.0 to 4.2 min each on 16 vCPUs (Intel Xeon).", "Of these, the runs added for the analysis of the shells (methods run: r²SCAN+U) used 63 vCPU-minutes.", "Of these, the runs added for the analysis of the band edges (methods run: r²SCAN+U) used 68 vCPU-minutes.", "A calculation may also rest on runs that weren't added for it."]}}